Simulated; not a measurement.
{"formula": "PdV2Te6", "space_group": "C2/m", "property": "Bader charges", "method": {"name": "r²SCAN+rVV10, with Bader's analysis of the density", "program": "our DFT code", "known_error": "In our tests on over 100 crystals, our DFT code's and VASP's mean charges of an element differed by 0.01 e in the median, and by about 0.3 e at most, in perchlorates, where our DFT code's match a calculation with all the electrons."}, "notes": ["Sites are numbered by element in the order of the structure's list, and are given only where an element's atoms differ by 0.05 e or more.", "A Bader charge is not an oxidation state: in a salt it's usually smaller, and in an alloy it also counts how the atoms share the space.", "Our own script averages the atoms' charges, and gives any maximum of the density on a bond between two like atoms of a non-metal or metalloid to those atoms.", "Electrons between the atoms, as in an electride, count as an atom's unless the density has a maximum there.", "The values leave out spin–orbit coupling.", "The remaining notes are on the crystal's structure and ground state.", "r²SCAN+rVV10 can give a metal moments that are too large, or that the real one lacks, and can choose the wrong order."], "values": {"mean_charges_e": {"Pd": -0.16, "V": 1.11, "Te": -0.34}, "charges_of_unlike_sites_e": {"Te1": -0.31, "Te2": -0.63, "Te3": -0.09}, "mean_basin_volumes_Å3": {"Pd": 18.1, "V": 11.4, "Te": 32.1}}, "structure": {"cell": {"a": 13.954, "b": 3.832, "c": 8.969, "beta": 102.98}, "sites": [["Pd", "2a", 0, 0, 0], ["V", "4i", 0.3142, 0, 0.6375], ["Te", "4i", 0.0416, 0, 0.3099], ["Te", "4i", 0.3204, 0, 0.3452], ["Te", "4i", 0.361, 0, 0.9504]], "relaxed_in": "r²SCAN+rVV10", "starting_structure": "a calculated one from the Alexandria database"}, "ground_state": {"method": "r²SCAN+rVV10", "program": "our DFT code", "energy_above_hull_meV_per_atom": 70, "magnetic_order": "antiferromagnetic"}, "run_times": {"this_property": ["Our DFT code, r²SCAN+rVV10 single point with Bader charges (18 atoms, 216 k-points, spin-polarised): 2.6 min on 16 vCPUs (AMD EPYC)."]}}